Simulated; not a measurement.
{"formula": "CdZnS2", "space_group": "Pmc2_1", "property": "point defect", "of": {"defect": "S vacancy", "site": ["S", "2a", 0, 0.1803, 0.3903]}, "method": {"name": "r²SCAN supercell at one k-point, searched from several starting structures in PBEsol, corrected for its size, and set against HSE06's band edges", "program": "VASP 6.6.1, with our DFT code for the band edges and the permittivity, and pydefect 0.10.1 for the correction", "known_error": "Seven anion vacancies' levels were 0.6 eV from measured ones on average; formation energies were 0.5 eV off for Schottky and Frenkel pairs, nearly all in halides, and a like calculation of neutral oxygen vacancies was 0.8 eV off."}, "notes": ["The remaining notes are on the crystal's structure and ground state.", "The gap in r²SCAN is typically 20 to 30% too narrow, by our tests."], "caution": "Some of these results are doubtful; see the notes after them.", "structure": {"cell": {"a": 3.951, "b": 6.937, "c": 6.516}, "sites": [["Cd", "2a", 0, 0.1718, 0], ["Zn", "2b", 0.5, 0.338, 0.4961], ["S", "2a", 0, 0.1803, 0.3903], ["S", "2b", 0.5, 0.3533, 0.8548]], "relaxed_in": "r²SCAN", "starting_structure": "a calculated one from the Alexandria database"}, "values": {"host_band_gap_eV": 2.62, "stable_charges": [2, 0], "further_charges_may_be_stable": true, "transition_levels": [{"charges": "+2/0", "above_valence_band_eV": 1.26, "below_conduction_band_eV": 1.36}], "formation_energy_with_fermi_level_at_valence_band_top_eV": {"+2": -1.0, "+1": 0.59, "0": 1.52}, "formation_energy_with_fermi_level_in_mid_gap_eV": 1.52, "growth_for_these_energies": {"favours_the_defect": "most", "chemical_potentials_from_elements_at_0_K_eV": {"S": -1.62}, "in_equilibrium_with": ["the phases into which the crystal would decompose, in its place", "elemental Cd", "solid CdS from the Materials Project"]}, "opposite_growth": {"chemical_potentials_from_elements_at_0_K_eV": {"S": 0.0}, "in_equilibrium_with": ["the phases into which the crystal would decompose, in its place", "elemental S"], "adds_to_formation_energy_eV": 1.62}, "capture_of_a_carrier": {"charge_before": 1, "captures": "hole", "zero_phonon_line_eV": 1.59, "relaxation_energy_eV": 1.32, "mean_phonon_energy_meV": 12, "huang_rhys_factor": 106.9, "classical_barrier_to_nonradiative_capture_eV": 0.01, "emission_peak_if_radiative_eV": null, "emission_width_at_300_K_eV": null}}, "ground_state": {"method": "r²SCAN", "program": "our DFT code", "energy_above_hull_meV_per_atom": 13, "magnetic_order": "none"}, "notes_on_the_results": {"notes": ["Charges from +2 to 0 were calculated, in a supercell of 48 atoms whose images lie 9.5 Å apart. There, at one mean-value k-point, away from Γ, VASP relaxed eight defect structures with PBEsol, and then, with r²SCAN, the best at each charge that the defect held. A relaxation stops, often at its first step in the second functional, once it is predicted to gain under 4 meV more in the first or 8 meV in the second, and that gain is counted. One that runs out of steps may have up to 50 meV left. The size correction (after Kumagai and Oba) uses a static permittivity of 8.6 to 9.1 by axis. Of two sites it is on the one that is lowest at a charge of +2, by 0.14 eV in PBEsol. Its other charges were started only there, and on another site its levels may differ.", "Aligned by the mean electrostatic potential, HSE06's valence-band top lies 0.42 eV below r²SCAN's, and its conduction-band bottom 0.20 eV above r²SCAN's, whose gap is 2.00 eV with the supercell's settings. Unless it is said below, a deep level stays put while those edges move, so its depth changes by that edge's shift.", "The level (+2/0) takes more than one electron at once (negative U), and there the charge +1 lies 0.33 eV higher.", "At a charge of +2, its 2 nearest Zn (at first 2.36 Å away) move about 0.65 Å outwards, and its 2 nearest Cd (at first 2.54 Å away) move about 0.65 Å outwards. At a charge of 0, its 2 nearest Zn (at first 2.36 Å away) move about 0.4 Å outwards, and its 2 nearest Cd (at first 2.54 Å away) move about 0.65 Å inwards.", "These energies put the crystal 13 meV per atom above its competing phases of other formulas, which is within the functional's error, so it is taken as level with them, which narrows the chemical potentials' range or fixes them.", "At a charge of +1 the defect can capture a hole from the valence-band top, which frees 1.59 eV. The atoms then move, by 13.5 amu^½ Å in mass-weighted distance, and give 1.32 eV to phonons, so the emission peaks at 0.27 eV. Of that relaxation, 0.13 eV is the correction for the cell's size, mostly for the ions' polarisation beyond it. The motion and its forces are only those within the cell. By the forces that set off that motion, the phonons' mean energy is 12 meV, and so the Huang–Rhys factor is 107. That makes the band 0.30 eV wide at half its height in the cold, and 0.62 eV at 300 K. The two states' parabolas cross 0.01 eV up, which is the classical barrier to capture without light. Any error in HSE06's gap passes into these energies. This capture is at the level (+2/+1), 1.59 eV above the valence-band top and 1.03 eV below the conduction-band bottom. That isn't among the levels above, since the state at a charge of +1 misses being stable by 0.33 eV where it comes nearest. In that state, with one unpaired electron and 55% of the atoms' spin on two Cd and one S, its 2 nearest Zn (at first 2.36 Å away) move about 0.55 Å outwards, and its 2 nearest Cd (at first 2.54 Å away) move about 0.2 Å inwards. Stiff modes rule the phonons' mean energy, so the Huang–Rhys factor is a lower bound. By these energies so much of what the capture frees goes to phonons that it would hardly give light, so its peak and width are only for information. In our tests in GaN, this method's emission peaks were 0.15 to 0.9 eV too low.", "No run was made at a negative charge, since the search stops where PBEsol shows no level of the defect's own for more electrons, so such a state isn't ruled out.", "With the Fermi level less than 0.50 eV above the valence-band top its energy is below zero, so it would form until it had pushed the Fermi level back.", "HSE06 often makes so wide a gap too narrow, by a few tenths of an eV or, in the widest, by over 2 eV, so levels may lie further from one edge or both than is given, and one just inside the true gap may be missed. The edges' error also passes into the formation energies of charged states, and of those with a shallow or localised carrier.", "Another form of this crystal is 5 meV per atom lower, so this one may be unstable to a distortion that this supercell can't hold."]}, "run_times": {"this_property": ["Our DFT code, r²SCAN single point (8 atoms, 54 k-points): 10 s on 4 vCPUs (AMD EPYC).", "Our DFT code, HSE06 single point (8 atoms, 54 k-points): 39 s on 16 vCPUs (AMD EPYC).", "Our DFT code, r²SCAN single point with band energies (8 atoms, 108 k-points, bands at 4 k-points): 12 s on 4 vCPUs (AMD EPYC).", "Our DFT code, r²SCAN DFPT Γ-point phonons, permittivity and Born charges with their ground state (8 atoms, 90 k-points, further k-points of its own for the field's response): 36 s on 16 vCPUs (AMD EPYC).", "pydefect, finite-size charge corrections, 9 runs: 2 to 3 s each on 4 vCPUs (AMD EPYC), summing to 20 s.", "Its runs, timed or not, include those on the perfect crystal, and any on an element, but not those behind its hull of competing phases."]}}